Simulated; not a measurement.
{"formula": "TiCrAs2", "space_group": "P-3m1", "property": "surface energy and work function", "of": {"face": "(1 0 -1 0)", "termination": "As, with Cr at 0.91 Å beneath it as cut"}, "method": {"name": "r²SCAN on a slab", "program": "dft", "known_error": "In our r²SCAN tests on four faces of Fe and Ni, work functions were 0.25 to 1.0 eV too low, and Fe's mean surface energy matched measurement; other magnets' are untested."}, "notes": ["The slab was started in the crystal's magnetic order, and no other was tried at the face.", "The surface stress is rough: in our test on one face of a metal, it went from 0.8 to 1.9 N/m with the mesh and the thickness.", "The moments are sizes, for each element's outermost atoms, however deep those lie. Each is within a sphere whose radius is about 0.4 of its atom's shortest bond, so a change in that bond at the face changes the value by that alone.", "The cut breaks 9.1 Cr–As (2.53 Å) and 9.1 Ti–As (2.61 Å) bonds per nm², for the two new faces together.", "The slab is bare and stoichiometric. A learned potential (PET-OMat) chose its cut and starting positions, from which r²SCAN relaxed it. A reconstruction may have been missed, and no other thickness was tried.", "The remaining notes are on the crystal's structure and ground state.", "A non-collinear magnetic order, of which none was calculated, may be lower.", "r²SCAN can give a metal moments that are too large, or that the real one lacks, and can choose the wrong order."], "caution": "The crystal's structure or ground state is in some doubt; see the notes after the results.", "values": {"surface_energy_J_per_m2": 1.23, "work_function_eV": 4.99, "tensile_surface_stress_averaged_over_directions_N_per_m": 0.4, "outer_atoms_move_out_from_slab_middle_A": {"As": 0.03}, "moment_within_spheres_of_topmost_atoms_μB": {"Cr": 3.22}, "their_moment_within_spheres_in_the_crystal_μB": {"Cr": 2.89}}, "structure": {"cell": {"a": 3.619, "c": 6.014}, "sites": [["Ti", "1a", 0, 0, 0], ["Cr", "1b", 0, 0, 0.5], ["As", "2d", "1/3", "2/3", 0.2593]], "relaxed_in": "r²SCAN", "starting_structure": "a calculated one from the Materials Project", "slab": {"atoms": 32, "thickness_A": 12.5, "surface_cell": {"a": 3.64, "b": 12.03, "gamma": 90.0}}}, "ground_state": {"method": "r²SCAN", "program": "dft", "energy_above_hull_meV_per_atom": 0, "magnetic_order": "antiferromagnetic"}, "notes_on_the_results": {"notes": ["Another cut of this face gives 1.19 J/m².", "The remaining notes are on the crystal's structure and ground state.", "In its magnetic order, a distortion strains the crystal by up to 0.7% and shifts atoms by up to 0.10 Å, which is averaged out in the structure that is given."]}, "run_times": {"this_property": ["The learned potential PET-OMat, first guess at the structure, which DFT may not use (16 atoms): 10 s on 4 vCPUs (AMD EPYC).", "The learned potential PET-OMat, screening and relaxations of candidate slabs, 3 runs (at most 96 atoms): from 75 s (1 face) to 2.1 min (9 faces) on 16 vCPUs (AMD EPYC), summing to 4.7 min.", "r²SCAN relaxation in a fixed cell, 3 runs (32 atoms, 30 k-points, spin-polarised, cell with vacuum): from 83 s to 93 s (both of those: 6 steps) on 16 vCPUs (Intel Xeon), summing to 4.4 min.", "r²SCAN single point, 2 runs (32 atoms, 75 k-points, spin-polarised, cell with vacuum): 2.1 to 2.4 min each on 4 vCPUs (Intel Xeon 6975P-C).", "r²SCAN single point, 6 runs (spin-polarised): from 47 s (16 atoms, 825 k-points) to 6.3 min (64 atoms, 35 k-points, cell with vacuum) on 16 vCPUs, summing to 14 min.", "r²SCAN relaxation in a fixed cell, 2 runs (spin-polarised, cell with vacuum): 5 s (32 atoms, 30 k-points, 6 steps) and 8 s (64 atoms, 20 k-points, 5 steps) on one H100 GPU.", "Together these used 6.5 vCPU-hours and 13 s of an H100.", "These runs were for 5 cuts of its faces together."]}}